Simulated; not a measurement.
{"formula": "TlFe2SnCl8", "space_group": "P1", "property": "electric field gradients and quadrupole couplings", "method": {"name": "r²SCAN+U+rVV10 (U = 2.5 eV on Fe)", "program": "dft", "known_error": "In our tests on 74 crystals, none a known magnet or with a U, 83 quadrupole couplings lay typically 10% from the measured ones, but small ones can be far off, and in four salts with nearly degenerate d orbitals Fe's Mössbauer splittings were mostly 1.6 to 3 times too large."}, "notes": ["The gradients are for atoms at rest. Vzz is the tensor's principal value of largest size. A coupling is the size of eQVzz/h, for the isotope's tabulated quadrupole moment Q (Stone, IAEA, INDC(NDS)-0833, 2021). A site's number counts its element's sites in the structure's order.", "Spin–orbit coupling is left out, which can move the gradients at and beside Tl and Sn. In our tests it moved some heavy elements' by next to nothing, and Bi's in Bi₂Se₃ by over half.", "We haven't compared a gradient at Tl with measurement, so the known error doesn't cover it.", "The gradients are those of the magnetic state, whose order, uneven filling of the orbitals or slight distortion can give a site a gradient or an asymmetry that the structure's symmetry forbids. Where it makes a site's atoms differ, the largest is given. An NQR line leaves out the hyperfine field of that order, which would split it.", "The remaining notes are on the crystal's structure and ground state.", "In our tests on five chlorides and bromides, the gap in r²SCAN with a U was up to 1.5 eV too narrow.", "r²SCAN+U+rVV10 can choose the wrong magnetic order, or give one to a crystal that really has none.", "With a U, an order of the d orbitals can distort a crystal far more than it really does."], "caution": "Some of these results are doubtful; see the notes after them.", "values": {"sites": {"Tl": {"Vzz_1e21_V_per_m2": -4.6, "asymmetry": 0.83}, "Fe1": {"Vzz_1e21_V_per_m2": 3.27, "asymmetry": 0.77}, "Fe2": {"Vzz_1e21_V_per_m2": 15.6, "asymmetry": 0.44}, "Sn": {"Vzz_1e21_V_per_m2": -13.2, "asymmetry": 0.56}, "Cl1": {"Vzz_1e21_V_per_m2": -9.07, "asymmetry": 0.62, "Vzz_axis": "at 85° to its shortest bond (to Fe)", "isotope": "35Cl", "quadrupole_coupling_size_MHz": 17.9, "highest_NQR_line_MHz": 9.52}, "Cl2": {"Vzz_1e21_V_per_m2": 9.09, "asymmetry": 0.26, "Vzz_axis": "towards a neighbouring Fe", "isotope": "35Cl", "quadrupole_coupling_size_MHz": 18.0, "highest_NQR_line_MHz": 9.08}, "Cl3": {"Vzz_1e21_V_per_m2": 8.45, "asymmetry": 0.26, "Vzz_axis": "towards a neighbouring Fe", "isotope": "35Cl", "quadrupole_coupling_size_MHz": 16.7, "highest_NQR_line_MHz": 8.44}, "Cl4": {"Vzz_1e21_V_per_m2": 8.67, "asymmetry": 0.49, "Vzz_axis": "towards a neighbouring Fe", "isotope": "35Cl", "quadrupole_coupling_size_MHz": 17.1, "highest_NQR_line_MHz": 8.89}, "Cl5": {"Vzz_1e21_V_per_m2": 9.73, "asymmetry": 0.85, "Vzz_axis": "towards a neighbouring Sn", "isotope": "35Cl", "quadrupole_coupling_size_MHz": 19.2, "highest_NQR_line_MHz": 10.7}, "Cl6": {"Vzz_1e21_V_per_m2": 6.85, "asymmetry": 0.69, "Vzz_axis": "towards a neighbouring Fe", "isotope": "35Cl", "quadrupole_coupling_size_MHz": 13.5, "highest_NQR_line_MHz": 7.27}, "Cl7": {"Vzz_1e21_V_per_m2": 8.95, "asymmetry": 0.34, "Vzz_axis": "towards a neighbouring Fe", "isotope": "35Cl", "quadrupole_coupling_size_MHz": 17.7, "highest_NQR_line_MHz": 9.0}, "Cl8": {"Vzz_1e21_V_per_m2": -8.42, "asymmetry": 0.83, "Vzz_axis": "at 88° to its shortest bond (to Fe)", "isotope": "35Cl", "quadrupole_coupling_size_MHz": 16.6, "highest_NQR_line_MHz": 9.22}}}, "structure": {"cell": {"a": 6.654, "b": 6.719, "c": 8.648, "alpha": 87.76, "beta": 76.44, "gamma": 64.89}, "sites": [["Tl", "1a", 0, 0, 0], ["Fe", "1a", 0.5625, 0.7358, 0.2087], ["Fe", "1a", 0.655, 0.079, 0.6017], ["Sn", "1a", 0.0035, 0.4179, 0.5246], ["Cl", "1a", 0.2741, 0.2137, 0.7319], ["Cl", "1a", 0.3128, 0.607, 0.2044], ["Cl", "1a", 0.4521, 0.0592, 0.1065], ["Cl", "1a", 0.5724, 0.7716, 0.4659], ["Cl", "1a", 0.7091, 0.3608, 0.7486], ["Cl", "1a", 0.8139, 0.165, 0.3601], ["Cl", "1a", 0.9097, 0.5256, 0.0747], ["Cl", "1a", 0.9363, 0.7749, 0.6895]], "relaxed_in": "r²SCAN+U+rVV10 (U = 2.5 eV on Fe)", "starting_structure": "a calculated one from the Alexandria database"}, "ground_state": {"method": "r²SCAN+U+rVV10", "program": "dft", "energy_above_hull_meV_per_atom": 108, "magnetic_order": "antiferromagnetic"}, "notes_on_the_results": {"notes": ["By Löwdin's projections, Cl1's p orbital along the axis of Vzz holds 1.94 electrons, and the two across it 1.78 each on average; Cl2's p orbital along the axis of Vzz holds 1.73 electrons, and the two across it 1.88 each on average; Cl5's p orbital along the axis of Vzz holds 1.69 electrons, and the two across it 1.89 each on average. These counts move charge from anions to cations, so they compare only between sites with like neighbours, and to about 0.03 electron. In our tests such counts followed large changes of a gradient, but not always those of about 10%.", "Where the asymmetry is near 1, Vzz's sign and axis say little.", "The remaining notes are on the crystal's structure and ground state.", "The crystal's relaxation moved far from the starting structure.", "The crystal's relaxation began in space group C2/m with 12 atoms in the primitive cell, and didn't keep that symmetry.", "The electrons with a U may settle in several states, and this is the lowest that a search found in this cell."]}, "run_times": {"this_property": ["r²SCAN+U+rVV10 single point with electric field gradients (24 atoms, 64 k-points, spin-polarised): 4.0 min on 16 vCPUs (Intel Xeon).", "r²SCAN+U+rVV10 single point (24 atoms, 64 k-points, spin-polarised): 2.1 min on 16 vCPUs (Intel Xeon).", "Together these used 98 vCPU-minutes."]}}